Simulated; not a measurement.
{"series": "on hydroxylated anatase TiO₂(001), with 4.7 terminal OH per nm²: H₂O replaces one NMe₂ of grafted Ti(NMe₂)₄", "what_changes": "the number of ligands lost to the surface before", "about": "These values are gathered from the members' own records, and the series may have further members that aren't given here. A pair of members is compared in the methods that have both. The methods disagree on it if two put it in opposite orders, each by more than any stated margin, and it's otherwise too close to tell if one is within that margin. Signs are counted likewise. A percentage is null where the mean size is within the margin. Agreement between methods doesn't show that they're right.", "quantities": [{"quantity": "the largest rise on the whole way from the reactants to the products, any desorption included, in eV", "methods_and_checks": ["Plane-wave PAW DFT on slabs in the DFT code, with no zero-point terms. A learned potential proposed the structures, r²SCAN+rVV10 converged them, and any other method is a single point on those. This sort of step missed our check against measurements. Against 4 measured apparent activation energies, of silanes with silica's OH and of water with Al–CH₃, with zero-point terms added, r²SCAN+rVV10 was off by 0.27 eV on average (31% of their mean size), and too low in 2. On the same structures the error was 0.26 eV (30%) in HSE06-D3(BJ), 0.28 eV (33%) in rev-vdW-DF2, 0.48 eV (56%) in RPBE. Of 5 differences over 0.3 eV between those cases, r²SCAN+rVV10 had the right sign in 3, and was off by 0.45 eV (55%) on average. One reference was measured in supercritical CO₂, and one is our slope through two measured rates. No barrier of a metal precursor, or on a nitride, was checked. As a rough test of energies, one molecule's ligand exchanges in r²SCAN+rVV10 released this share of a whole cycle's measured heat, which includes the film's condensation: 72% for Al₂O₃. RPBE has no dispersion term, so can put a state that dispersion binds, as it does a large adsorbed molecule, far too high. The methods' agreement is therefore also counted without it."], "members": [{"member": "1", "note": "Its own record lists a doubt. It counts from a metastable form of the surface, which other members may not.", "r²SCAN+rVV10": 0.73}, {"member": "2", "note": "Its own record lists a doubt. A ligand on its prepared surface had taken a further hydrogen.", "r²SCAN+rVV10": 0.98, "HSE06-D3(BJ)": 0.93, "rev-vdW-DF2": 0.84, "RPBE": 0.84, "ωB97M-V": 0.99}]}, {"quantity": "the adsorption energy, in eV", "methods_and_checks": ["Plane-wave PAW DFT on slabs in the DFT code, with no zero-point terms. A learned potential proposed the structures, r²SCAN+rVV10 converged them, and any other method is a single point on those. This sort of step missed our check against measurements. Against 4 measured apparent activation energies, of silanes with silica's OH and of water with Al–CH₃, with zero-point terms added, r²SCAN+rVV10 was off by 0.27 eV on average (31% of their mean size), and too low in 2. On the same structures the error was 0.26 eV (30%) in HSE06-D3(BJ), 0.28 eV (33%) in rev-vdW-DF2, 0.48 eV (56%) in RPBE. Of 5 differences over 0.3 eV between those cases, r²SCAN+rVV10 had the right sign in 3, and was off by 0.45 eV (55%) on average. One reference was measured in supercritical CO₂, and one is our slope through two measured rates. No barrier of a metal precursor, or on a nitride, was checked. As a rough test of energies, one molecule's ligand exchanges in r²SCAN+rVV10 released this share of a whole cycle's measured heat, which includes the film's condensation: 72% for Al₂O₃. RPBE has no dispersion term, so can put a state that dispersion binds, as it does a large adsorbed molecule, far too high. The methods' agreement is therefore also counted without it."], "members": [{"member": "1", "note": "Its own record lists a doubt. It counts from a metastable form of the surface, which other members may not.", "r²SCAN+rVV10": -0.7, "HSE06-D3(BJ)": -0.68, "rev-vdW-DF2": -0.63, "RPBE": -0.28}, {"member": "2", "note": "Its own record lists a doubt. A ligand on its prepared surface had taken a further hydrogen. In its adsorbed state a bond of the surface's own has already changed.", "r²SCAN+rVV10": -1.03, "HSE06-D3(BJ)": -0.89, "rev-vdW-DF2": -0.88, "RPBE": -0.29, "ωB97M-V": -0.91}], "agreement": {"margin": 0.03, "all methods but RPBE": {"on_each_member's_sign": {"agree": 2, "disagree": 0}, "on_each_pair's_order": {"agree": 1, "disagree": 0}}, "all methods": {"on_each_member's_sign": {"agree": 2, "disagree": 0}, "on_each_pair's_order": {"agree": 0, "disagree": 0, "too_close_to_tell": 1}}, "HSE06-D3(BJ) against r²SCAN+rVV10": {"on_each_member's_sign": {"agree": 2, "disagree": 0}, "on_each_pair's_order": {"agree": 1, "disagree": 0}, "mean_difference": 0.08, "mean_absolute_difference_as_percent_of_the_mean_size": 9.2, "mean_absolute_difference_in_changes_between_members_as_percent_of_their_mean_size": 36.4}, "rev-vdW-DF2 against r²SCAN+rVV10": {"on_each_member's_sign": {"agree": 2, "disagree": 0}, "on_each_pair's_order": {"agree": 1, "disagree": 0}, "mean_difference": 0.11, "mean_absolute_difference_as_percent_of_the_mean_size": 12.7, "mean_absolute_difference_in_changes_between_members_as_percent_of_their_mean_size": 24.2}, "RPBE against r²SCAN+rVV10": {"on_each_member's_sign": {"agree": 2, "disagree": 0}, "on_each_pair's_order": {"agree": 0, "disagree": 0, "too_close_to_tell": 1}, "mean_difference": 0.58, "mean_absolute_difference_as_percent_of_the_mean_size": 67.1, "mean_absolute_difference_in_changes_between_members_as_percent_of_their_mean_size": 97.0}}}, {"quantity": "the reaction energy, in eV", "methods_and_checks": ["Plane-wave PAW DFT on slabs in the DFT code, with no zero-point terms. A learned potential proposed the structures, r²SCAN+rVV10 converged them, and any other method is a single point on those. This sort of step missed our check against measurements. Against 4 measured apparent activation energies, of silanes with silica's OH and of water with Al–CH₃, with zero-point terms added, r²SCAN+rVV10 was off by 0.27 eV on average (31% of their mean size), and too low in 2. On the same structures the error was 0.26 eV (30%) in HSE06-D3(BJ), 0.28 eV (33%) in rev-vdW-DF2, 0.48 eV (56%) in RPBE. Of 5 differences over 0.3 eV between those cases, r²SCAN+rVV10 had the right sign in 3, and was off by 0.45 eV (55%) on average. One reference was measured in supercritical CO₂, and one is our slope through two measured rates. No barrier of a metal precursor, or on a nitride, was checked. As a rough test of energies, one molecule's ligand exchanges in r²SCAN+rVV10 released this share of a whole cycle's measured heat, which includes the film's condensation: 72% for Al₂O₃. RPBE has no dispersion term, so can put a state that dispersion binds, as it does a large adsorbed molecule, far too high. The methods' agreement is therefore also counted without it."], "members": [{"member": "1", "note": "Its own record lists a doubt. It counts from a metastable form of the surface, which other members may not. In RPBE another of its products lies lower.", "r²SCAN+rVV10": -0.69, "HSE06-D3(BJ)": -0.56, "rev-vdW-DF2": -0.57, "RPBE": -0.74}, {"member": "2", "note": "Its own record lists a doubt. A ligand on its prepared surface had taken a further hydrogen.", "r²SCAN+rVV10": -0.26, "HSE06-D3(BJ)": -0.19, "rev-vdW-DF2": -0.23, "RPBE": -0.49, "ωB97M-V": -0.25}], "agreement": {"margin": 0.03, "all methods but RPBE": {"on_each_member's_sign": {"agree": 2, "disagree": 0}, "on_each_pair's_order": {"agree": 1, "disagree": 0}}, "all methods": {"on_each_member's_sign": {"agree": 2, "disagree": 0}, "on_each_pair's_order": {"agree": 1, "disagree": 0}}, "HSE06-D3(BJ) against r²SCAN+rVV10": {"on_each_member's_sign": {"agree": 2, "disagree": 0}, "on_each_pair's_order": {"agree": 1, "disagree": 0}, "mean_difference": 0.1, "mean_absolute_difference_as_percent_of_the_mean_size": 21.1, "mean_absolute_difference_in_changes_between_members_as_percent_of_their_mean_size": 14.0}, "rev-vdW-DF2 against r²SCAN+rVV10": {"on_each_member's_sign": {"agree": 2, "disagree": 0}, "on_each_pair's_order": {"agree": 1, "disagree": 0}, "mean_difference": 0.075, "mean_absolute_difference_as_percent_of_the_mean_size": 15.8, "mean_absolute_difference_in_changes_between_members_as_percent_of_their_mean_size": 20.9}, "RPBE against r²SCAN+rVV10": {"on_each_member's_sign": {"agree": 2, "disagree": 0}, "on_each_pair's_order": {"agree": 1, "disagree": 0}, "mean_difference": -0.14, "mean_absolute_difference_as_percent_of_the_mean_size": 29.5, "mean_absolute_difference_in_changes_between_members_as_percent_of_their_mean_size": 41.9}}}]}